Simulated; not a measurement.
{"step": "MoO(NH)Cl3* → MoONCl3* + H*", "face": "β-Mo₂N(001)", "about": "Part of a network of reactions for the thermal atomic layer deposition of Mo2N on itself. The slab was cut from the crystal at rev-vdW-DF2's lattice (a = 4.244, c = 7.987 Å), and is 10.3 Å thick, with its lowest 67% of atoms held and Mo and N outermost. In rev-vdW-DF2 it had the lowest surface energy of 12 endings with the film's own formula, of 8 low-index faces that aren't polar, each in its smallest cell. In rev-vdW-DF2's tests of this slab with Cl, CO and an adatom, a finer k-mesh than the energies' moved an energy of adsorption by up to 0.03 eV (1.3%), a wider cell (where the site was the same) by 0.01 eV (0.4%), and more held layers by 0.01 eV (0.6%), where the percentages are of those energies' mean size. In rev-vdW-DF2 3.5% of the bulk crystal's phonon modes are imaginary, down to 125i cm⁻¹, so it may distort, though this slab didn't. By that functional's static energies this ending would take up more N wherever the film is stable, so a lone fragment here binds to a face that would probably be partly covered. Vibrations are taken on a rigid slab, so by the reduced mass the stretch of a bond to one of its N, other than H's, can be a quarter or more too low. The film is taken to be this form of the crystal, though it may grow in another, or be amorphous.", "method": "Plane-wave PAW DFT in our DFT code. rev-vdW-DF2 made the structures and vibrations, from starts that learned potentials proposed, and r²SCAN+rVV10, optB88-vdW and RPBE are single points on those structures. optB88-vdW is close kin to rev-vdW-DF2, so their agreement shows little, and RPBE has no dispersion, so it binds large fragments too weakly. A star marks what is adsorbed. Each fragment is alone in its cell on a clean face, where a film that grows is crowded and rough. Energies are electronic, with no zero-point energy unless they say so. The slab is Mo72N36, with its lowest 72 atoms held, in a cell of 1.08 nm² by 27.5 Å, with a dipole correction. Its k-mesh is 2×2 shifted for structures and 3×3 shifted for energies, which are extrapolated from a Gaussian smearing of 0.2 eV. Each energy had a search for lower electronic states. rev-vdW-DF2's also tested for a magnet, and the other methods have spin only where it found one. Wavenumbers are with the slab held still, so by the reduced mass the stretch of a bond to one of its atoms is too low, by up to about half where that atom is much the lighter. Reactants and products are each at their lowest found, and apart, from runs that aren't among those timed here. Atoms count as bonded within 1.22 times the sum of their covalent radii plus 0.1 Å, and hollows of different stacking aren't told apart.", "search": "The learned potential PET-MAD began 18 scans and 40 guesses with the bonds half made, and refined the lowest, which it also tried at 24 other places. Another learned potential climbed from 32 copies of the lowest tops. DFT tried 2 of the lowest paths, and a lower one may exist. Moves between sites and conformers are taken to be faster than the step. One calculator jumped between all these structures, which is the likely cause of any warning on its trajectory's energy.", "known_errors": ["Against 15 barriers of small molecules on Ru, Rh, Ir and NiAl, derived from measurements (three are those of functionals that match molecular beams, one of them RPBE), the mean absolute error was 0.41 eV (46% of the mean size) in rev-vdW-DF2, 0.50 (55%) in r²SCAN+rVV10, 0.35 (39%) in optB88-vdW and 0.16 (18%) in RPBE. On average rev-vdW-DF2 put the 7 from the gas 0.56 eV (77%) too low, the 5 splittings on the surface 0.29 eV (31%) too low and the 3 recombinations 0.28 eV (22%) too high. In rev-vdW-DF2, 29 differences between them of over 0.2 eV (0.87 on average) were 58% off, and 86% had the right sign. So rev-vdW-DF2 missed our pass mark (0.2 eV and 25%, with differences under 50% off and 85% right in sign). RPBE met it. Trends between faces are barely tested. No measured case had a halogen, a precursor or a large ligand, or was on Mo or a silicide.", "In all 26 whole reactions that were checked against tabulated enthalpies (of metal halides, carbonyls and RuO₄), all four methods put the way from the gaseous precursor to the film too far uphill, by a mean 1.6 to 1.9 eV a molecule (47% to 57% of the mean size). Their spread doesn't show this error, and how it's shared among the steps is unknown.", "A random 162 steps were searched again on PET-MAD alone, about three times as hard and from another seed. In rev-vdW-DF2 its top was over 0.1 eV lower (about 14% of a typical barrier) in 24, and that much higher in 11. Only 10 of the lower ones were converged saddles that lead to the products, and those were at most 0.5 eV lower.", "As a test of the program alone, VASP made r²SCAN+rVV10 single points on the same structures for 1099 steps of smaller fragments without spin. Its barriers differed from our DFT code's by a mean 0.004 eV (0.6% of their mean size), and by at most 0.03."], "outcome": "The top is a saddle that was converged on DFT's forces, with a negative curvature along its mode. DFT relaxations from its two sides gave the structures before and after it. Those could stop at 0.05 eV/Å, so either may be a shelf and no true minimum.", "top_above_the_reactants_eV": {"rev-vdW-DF2": 1.87, "r²SCAN+rVV10": 1.96, "optB88-vdW": 1.84, "RPBE": 2.04, "range": "0.20 eV, 10% of their mean size (0.12 eV without RPBE)"}, "reaction_energy_eV": {"rev-vdW-DF2": 0.56, "r²SCAN+rVV10": 0.75, "optB88-vdW": 0.64, "RPBE": 1.15, "range": "0.59 eV, 76% of their mean size (0.19 eV without RPBE)", "signs": "agree"}, "rates": {"about": "By transition-state theory, at kT/h over the highest in free energy of the top and the two sides, with no tunnelling, diffusion or count of equivalent paths. Where two fragments meet, a constant is per site, and is to be multiplied by both coverages. The adsorbate's atoms vibrate harmonically on a rigid slab, with imaginary modes and those under 50 cm⁻¹ raised to that, which understates the entropy of what is loosely bound.", "°C": [200, 300, 400], "forward": {"rev-vdW-DF2_zero_point_change_to_the_top_eV": -0.24, "rev-vdW-DF2_prefactor_over_the_top_at_300_°C_per_s": "6.3e+13", "log10_rate_constant_per_s": {"rev-vdW-DF2": [-3.7, -0.5, 1.7], "r²SCAN+rVV10": [-4.6, -1.3, 1.0], "optB88-vdW": [-3.3, -0.2, 1.9], "RPBE": [-5.5, -2.1, 0.4], "range": [2.2, 1.9, 1.5], "range_without_RPBE": [1.3, 1.1, 0.9]}}, "backward": {"rev-vdW-DF2_zero_point_change_to_the_top_eV": -0.07, "rev-vdW-DF2_prefactor_over_the_top_at_300_°C_per_s": "8.1e+13", "log10_rate_constant_per_s": {"rev-vdW-DF2": [0.6, 3.0, 4.7], "r²SCAN+rVV10": [1.7, 3.9, 5.5], "optB88-vdW": [1.8, 4.0, 5.6], "RPBE": [5.1, 6.7, 7.9], "range": [4.5, 3.7, 3.2], "range_without_RPBE": [1.2, 1.0, 0.9]}}}, "in_rev-vdW-DF2": {"apart": {"MoO(NH)Cl3*": "Mo to 4 Mo; Cl to 1 Mo (×2); N to 1 Mo; O to 1 Mo", "MoONCl3*": "Mo to 4 Mo; Cl to 1 Mo (×3); N to 5 Mo; O to 1 Mo", "H*": "H to 4 Mo"}, "along_the_path": {"before": {"eV_against_the_top_on_the_structures_mesh": -0.86, "parting_N5–H6_Å": 1.03, "bonded": "Mo to 2 Mo and 1 N; Cl to 1 Mo (×2); N to 2 Mo; O to 1 Mo"}, "top": {"eV_against_the_top_on_the_structures_mesh": 0.0, "parting_N5–H6_Å": 1.42, "bonded": "Mo to 3 Mo and 1 N; Cl to 1 Mo (×2); N to 2 Mo; H to 1 Mo; O to 1 Mo"}, "after": {"eV_against_the_top_on_the_structures_mesh": -0.54, "parting_N5–H6_Å": 2.32, "bonded": "Mo to 2 Mo; Cl to 1 Mo (×2); N to 2 Mo; H to 2 Mo; O to 1 Mo"}}, "at_the_top": {"bonds_to_the_slab_Å": {"Mo1–N(s)": [2.56], "Mo1–Mo(s)": [2.78, 3.18, 3.43], "Cl3–Mo(s)": [2.51], "Cl4–Mo(s)": [2.58], "N5–Mo(s)": [2.06, 2.21], "H6–Mo(s)": [2.0], "O7–Mo(s)": [1.93]}, "own_bonds_Å": {"Mo1–Cl2": 2.27, "Mo1–Cl3": 2.72, "Mo1–Cl4": 2.5, "Mo1–N5": 1.93, "Mo1–O7": 1.86}, "bader_charge_e": -1.9, "bader_charges_e": {"Mo1": 1.82, "Cl2": -0.47, "Cl3": -0.57, "Cl4": -0.55, "N5": -1.14, "H6": -0.02, "O7": -0.97}, "work_function_eV": {"clean": 4.15, "with_it": 5.23}, "d_band_centre_of_the_bonded_atoms_when_clean_eV": -0.32, "largest_move_of_a_slab_atom_Å": 0.32, "wavenumbers_cm-1": "1201i 50 66 85 96 107 118 133 162 183 222 244 289 318 393 458 487 515 587 637 699", "structure_Å": "Mo1 0.00 0.00 2.09; Cl2 0.16 -0.57 4.29; Cl3 2.64 -0.64 2.08; Cl4 -2.17 1.24 2.15; N5 -0.81 -1.53 1.26; H6 -0.39 -2.84 0.90; O7 0.75 1.65 1.68; Mo(s) 0.66 -1.14 -0.35; N(s) -0.74 0.49 -0.31; Mo(s) 0.82 2.02 -0.22; Mo(s) -2.23 -1.24 -0.21; Mo(s) 3.62 -1.02 -0.21; Mo(s) -2.27 1.87 -0.34; Mo(s) 0.65 -4.09 -0.26"}}, "run_times": ["a search for a fragment's poses with the learned potential PET-MAD (115 atoms): 1,369 s on 16 vCPUs (AMD EPYC).", "a search for a step's saddles with the learned potential PET-MAD (115 atoms): 2,316 s on 16 vCPUs (AMD EPYC).", "rev-vdW-DF2 search for a saddle and its ends in our DFT code, with the learned potential PET-MAD choosing the steps, 2 runs (115 atoms): 632 to 1,466 s each on 16 vCPUs (AMD EPYC, Intel Xeon).", "rev-vdW-DF2 relaxation of a slab in our DFT code (108 atoms): 56 s on 16 vCPUs (AMD EPYC).", "rev-vdW-DF2 single point on a slab in our DFT code, with a search for lower electronic states, 3 runs (108 to 115 atoms): 31 to 1,487 s each on 16 vCPUs (AMD EPYC, Intel Xeon).", "r²SCAN+rVV10 single point on a slab in our DFT code, with a search for lower electronic states, 2 runs (108 to 115 atoms): 218 to 227 s each on 16 vCPUs (AMD EPYC).", "optB88-vdW single point on a slab in our DFT code, with a search for lower electronic states, 2 runs (108 to 115 atoms): 87 to 95 s each on 16 vCPUs (AMD EPYC, Intel Xeon).", "RPBE single point on a slab in our DFT code, with a search for lower electronic states, 2 runs (108 to 115 atoms): 97 to 122 s each on 16 vCPUs (AMD EPYC, Intel Xeon).", "searches for saddles and their ends with a learned potential, and not DFT (115 atoms): 23 s on one shared H100.", "rev-vdW-DF2 force constants of an adsorbate by finite differences in our DFT code, 2 runs (115 atoms): 698 to 867 s each on 16 vCPUs (Intel Xeon)."]}